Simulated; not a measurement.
{"formula": "ScHf2Si2", "space_group": "P4/mbm", "property": "magnetic ground state among collinear orders", "method": {"name": "r²SCAN", "program": "dft", "known_error": "On metals with no moment on V to Ni or in an f shell in our tests, it told rightly whether a magnet has a net moment or is an antiferromagnet in 4 of 7, gave moments to 7 of 18 that have no magnetic order, and made weak magnets' moments several times too large. Its competing phases and elements may have used any of our builds. Put on one zero, their energies agreed within 0.13 meV per atom in nine of ten, but about one magnetic run in fifty ended in another state."}, "notes": ["The moments are spins alone, and a site's is that within a sphere whose radius is about 0.4 of its atom's shortest bond.", "The values with spin–orbit coupling rest on a further run, with no atom moved and the spins started along c. All the others leave it out."], "caution": "Some of these results are doubtful; see the notes after them.", "structure": {"cell": {"a": 7.018, "c": 3.695}, "sites": [["Sc", "2a", 0, 0, 0], ["Hf", "4h", 0.1709, 0.6709, 0.5], ["Si", "4g", 0.3759, 0.8759, 0]], "relaxed_in": "r²SCAN", "starting_structure": "a calculated one from the Alexandria database"}, "values": {"magnetic_order": "ferromagnetic", "kind_of_order_is_decided_in_this_method": false, "net_moment_μB_per_formula_unit": 0.7, "magnetisation_T": 0.09, "site_moments_μB": {"Sc": 0.16, "Hf": 0.09}, "spin_polarisation_at_fermi_level_percent": -1, "with_spin_orbit": {"net_spin_moment_μB_per_formula_unit": 0.44}, "without_it_on_the_same_k_points": {"net_spin_moment_μB_per_formula_unit": 0.6}, "list_of_orders": [{"order": "parallel spins", "energy_meV_per_magnetic_atom": 0}, {"order": "no moments", "energy_meV_per_magnetic_atom": 4.2}]}, "ground_state": {"method": "r²SCAN", "program": "dft", "energy_above_hull_meV_per_atom": 54}, "notes_on_the_results": {"notes": ["By their coarse meshes of k-points, the list's energies can be several meV off.", "The polarisation is averaged over about 0.1 eV, and is negative since it favours the minority spin.", "The magnetic order is undecided, since a rougher run with opposed spins, which are slight within the atomic spheres, ended near or below parallel spins and wasn't followed up. The values are for the lowest of the other states. DFT often gives a metal weak moments that the real one lacks, so this one's may not be real.", "No state is clearly lower than this one, of those found from ten collinear starts. The list's distances and energies, per Sc or Hf atom, are from rougher runs with fewer k-points, on the structure relaxed from parallel spins. With the full k-points, and relaxed only where that promised a gain, the best other state lies 4.3 meV per Sc or Hf atom higher. One rougher run, whose opposed spins are slight within the atomic spheres, ended 2.5 meV per Sc or Hf atom above parallel spins, and isn't counted among the other states. So parallel spins may lead by less or not at all."]}}